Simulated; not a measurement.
{"formula": "Cu14ZnGe", "space_group": "Amm2", "property": "electric field gradients and quadrupole couplings", "method": {"name": "r²SCAN", "program": "dft", "known_error": "In our tests on 74 crystals, 83 quadrupole couplings of various elements lay typically 10% from the measured ones, and within 25% four times in five, though small ones can be far off."}, "caution": "Some of these results are doubtful; see the notes after them.", "structure": {"cell": {"a": 8.334, "b": 5.176, "c": 8.757}, "sites": [["Cu", "2a", 0, 0, 0.0005], ["Cu", "2a", 0, 0, 0.5], ["Cu", "4c", 0.2453, 0, 0.67], ["Cu", "4c", 0.2469, 0, 0.1695], ["Cu", "4d", 0, 0.2496, 0.2504], ["Cu", "4e", 0.5, 0.2493, 0.5918], ["Cu", "8f", 0.2461, 0.249, 0.921], ["Zn", "2b", 0.5, 0, 0.8416], ["Ge", "2b", 0.5, 0, 0.3423]], "relaxed_in": "r²SCAN", "starting_structure": "a calculated one from the Alexandria database"}, "values": {"sites": null}, "ground_state": {"method": "r²SCAN", "program": "dft", "energy_above_hull_meV_per_atom": 25, "magnetic_order": "none"}, "notes_on_the_results": {"notes": ["The gradients are for atoms at rest. Vzz is the tensor's principal value of largest size, in 10²¹ V/m², and η its asymmetry. C_Q is the size of eQVzz/h, for ⁶³Cu, which has spin 3/2 and Q = −220 mb (Stone, IAEA, INDC(NDS)-0833, 2021). A site's number counts its element's sites in the structure's order. None is given as a value, since a gradient at Cu didn't settle.", "The gradient at Cu1 didn't settle, since its Vzz of about −0.31 changes by 0.15 on a coarser mesh of k-points.", "The gradient at Cu2 didn't settle, since its Vzz of about +0.14 changes by 0.18 on a coarser mesh of k-points.", "The gradient at Cu3 didn't settle, since its Vzz of about +0.31 changes by 0.10 on a coarser mesh of k-points.", "At Cu4, Vzz = +0.96 along its bonds to Cu and Ge and η = 0.58, so ⁶³Cu has C_Q = 5.10 MHz and its NQR line at 2.69 MHz. A coarser mesh of k-points changes it by 7%.", "The gradient at Cu5 didn't settle, since its Vzz of about −0.14 changes by 0.10 on a coarser mesh of k-points.", "At Cu6, Vzz = +2.49 at 13° to its shortest bond (to Ge) and η = 0.32, so ⁶³Cu has C_Q = 13.2 MHz and its NQR line at 6.74 MHz.", "At Cu7, Vzz = +1.22 at 21° to its shortest bond (to Cu) and η = 0.71, so ⁶³Cu has C_Q = 6.51 MHz and its NQR line at 3.52 MHz.", "By Löwdin's projections, Cu4's d orbitals hold 9.79 electrons, and dxy + dx²−y² − (dxz + dyz)/2 − dz² is +0.02, with z along the axis of Vzz; Cu6's d orbitals hold 9.78 electrons, and dxy + dx²−y² − (dxz + dyz)/2 − dz² is +0.05, with z along the axis of Vzz; Cu7's d orbitals hold 9.79 electrons, and dxy + dx²−y² − (dxz + dyz)/2 − dz² is +0.02, with z along the axis of Vzz. These counts move charge from anions to cations, so they compare only between sites with like neighbours, and to about 0.03 electron. A positive imbalance makes Vzz more positive, but uneven p orbitals, which aren't counted, often outweigh it.", "Vzz at other sites: Zn +2.13, Ge +1.14. Vzz at Ge is unsure, since it changes much with the k-points.", "At another element's site that isn't called unsure, a coarser mesh of k-points may change the gradient by up to a quarter, or by 0.04 × 10²¹ V/m² where it is small."]}, "run_times": {"this_property": ["r²SCAN single point with electric field gradients, 2 runs (16 atoms): 43 s (960 k-points) and 60 s (500 k-points) on 16 vCPUs.", "r²SCAN single point (16 atoms, 1,152 k-points): 63 s on 16 vCPUs (AMD EPYC).", "Together these used 44 vCPU-minutes."]}}